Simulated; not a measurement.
{"formula": "C12H22N4O2", "space_group": "Fdd2", "property": "effective masses", "method": {"name": "r²SCAN+rVV10 without spin–orbit coupling or phonons, as the bare bands' conductivity masses, averaged over each edge's carriers at 300 K", "program": "The DFT code and BoltzTraP2 26.3.1"}, "notes": ["A carrier's mass is the harmonic mean over directions.", "The distance to the next band is the least at one k-point, among the states within 0.1 eV of the edge.", "Values are capped at 50 mₑ. A heavier mass is only rough, and the interpolation's noise can make it far too light.", "Coordinates of k are in the reciprocal axes of the conventional cell.", "The remaining notes are on the crystal's structure and ground state.", "In a crystal of molecules, the gap in r²SCAN+rVV10 was typically 35 to 45% narrower than by G₀W₀ in our tests."], "caution": "Some of these results are doubtful; see the notes after them.", "values": {"electron_mass_mₑ": 5.1, "electron_masses_by_direction_mₑ": {"along c": 1.8, "along a": 32, "along b": "over 50"}, "electron_density_of_states_mass_mₑ": 10, "effective_density_of_conduction_states_at_300_K_per_cm3": 8.1e+20, "conduction_bottom_at": "zone-boundary point k = (1, 0, 0)", "distance_to_the_next_conduction_band_eV": 0.0, "hole_mass_mₑ": 5.8, "hole_masses_by_direction_mₑ": {"along a": 2.4, "along c": 10, "along b": "over 50"}, "hole_density_of_states_mass_mₑ": 9.1, "effective_density_of_valence_states_at_300_K_per_cm3": 6.9e+20, "valence_top_at": "zone-boundary point k = (0.5, 0.5, 0.5)", "distance_to_the_next_valence_band_eV": 0.0}, "structure": {"cell": {"a": 15.702, "b": 28.167, "c": 6.034}, "sites": [["C", "16b", 0.0236, 0.1841, 0], ["C", "16b", 0.0445, 0.4945, 0.0544], ["C", "16b", 0.0461, 0.4943, 0.8114], ["C", "16b", 0.0325, 0.1006, 0.0409], ["C", "16b", 0.0569, 0.1341, 0.6847], ["C", "16b", 0.0589, 0.2296, 0.9023], ["H", "16b", -0.0107, 0.1308, 0.6352], ["H", "16b", 0.0361, 0.4047, 0.509], ["H", "16b", 0.0454, 0.3167, 0.4633], ["H", "16b", 0.0207, 0.2594, 0.9624], ["H", "16b", 0.0305, 0.1853, 0.1805], ["H", "16b", 0.0417, 0.1053, 0.2193], ["H", "16b", 0.0542, 0.2297, 0.7225], ["H", "16b", 0.0664, 0.0686, -0.01], ["H", "16b", 0.0864, 0.1629, 0.5913], ["H", "16b", 0.0872, 0.488, 0.3748], ["H", "16b", 0.0894, 0.1012, 0.6387], ["O", "16b", 0.1015, 0.4875, 0.6689], ["N", "16b", 0.0664, 0.1414, 0.9225], ["N", "16b", 0.102, 0.4876, 0.2086]], "relaxed_in": "r²SCAN+rVV10", "starting_structure": "a measured one from the Crystallography Open Database"}, "ground_state": {"method": "r²SCAN+rVV10", "program": "dft", "energy_above_hull_meV_per_atom": 184, "magnetic_order": "none"}, "notes_on_the_results": {"notes": ["Electrons, whose edge lies at the zone-boundary point k = (1, 0, 0): 1.81 mₑ along c, 32.1 along a and over 500 along b, with a harmonic mean of 5.13. Their density-of-states mass, with all bands and valleys, is 10.2 mₑ. Two bands meet at the edge, to within 5 meV.", "Holes, whose edge lies at the zone-boundary point k = (0.5, 0.5, 0.5): 2.42 mₑ along a, 10.1 along c and 430 along b, with a harmonic mean of 5.82. Their density-of-states mass, with all bands and valleys, is 9.12 mₑ. At the edge's own wavevector, the next band lies 0.22 eV lower. Among the states within 0.1 eV of the edge, that vertical distance falls to zero.", "HSE06 puts the valence top near k = (0.06, 0.33, 0.5), so the holes' masses may differ from these.", "The remaining notes are on the crystal's structure and ground state.", "Its volume ends 7% smaller than in the measured structure from which it began. The calculation leaves out thermal and zero-point expansion."], "on_the_method": {"known_error": "We have no test on crystals of molecules or on bands as narrow as its electrons' and holes', whose masses depend strongly on the functional, and whose real carriers often hop as small polarons."}}, "run_times": {"this_property": ["r²SCAN+rVV10 single point with band energies, 7 runs (80 atoms, 20 k-points): from 14 s (bands at 23 k-points) to 4.2 min (bands at 320 k-points) on 16 vCPUs, summing to 12 min.", "BoltzTraP2, band interpolation and Boltzmann transport (80 atoms, 10 bands, 529 irreducible k-points): 16 s on 4 vCPUs (AMD EPYC).", "Together these used 3.1 vCPU-hours."]}}